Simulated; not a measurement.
{"material": "amorphous Si₉₁Sr₉ oxynitride with 67% N", "nominal_atomic_percent": {"N": 39.44, "O": 19.42, "Si": 37.44, "Sr": 3.7}, "how_its_cells_were_made": "The learned potential PET-MAD-S 1.6 cooled 6 melts of about 101 atoms (starting temperature 3900 to 4300 K) at 86 to 95 K/ps, with its pressure corrected to DFT's, to 45% of their starting temperature, and then to 300 K in a few ps. VASP, in r²SCAN+rVV10 without spin, then relaxed each glass's atoms and volume at 0 K. Springs kept the hot anions from pairing. So fast a quench leaves more disorder than a real glass has, and the composition may really crystallise or unmix.", "cell": "Number 4 of 6. One cell's values scatter about the glass's.", "atoms_in_the_cell": {"N": 40, "O": 20, "Si": 38, "Sr": 4}, "structure": {"method": "A learned potential's quench, last relaxed in r²SCAN+rVV10 by our DFT code.", "cubic_cell_side_angstrom": 10.702, "positions_angstrom": {"N": [[1.34, 1.68, 4.1], [6.7, 6.32, 1.53], [3.33, 2.75, 6.11], [10.05, 2.32, 0.54], [10.61, 8.07, 10.47], [9.65, 2.46, 5.19], [7.69, 5.99, 7.24], [0.83, 0.32, 9.75], [7.46, 2.27, 9.93], [0.69, 2.23, 7.04], [5.73, 3.47, 1.68], [2.58, 0.16, 6.07], [4.2, 9.71, 9.33], [3.39, 3.69, 3.5], [5.07, 6.52, 8.42], [4.32, 3.79, 8.47], [7.8, 5.99, 4.36], [2.99, 1.32, 8.59], [9.19, 10.37, 0.43], [3.45, 8.3, 6.52], [5.01, 9.65, 4.52], [9.5, 9.13, 8.48], [3.46, 5.57, 6.45], [1.84, 3.12, 10.57], [5.66, 1.45, 8.09], [7.02, 10.16, 8.76], [8.5, 4.47, 0.59], [1.56, 9.25, 4.09], [10.53, 10.52, 5.71], [8.59, 0.92, 7.42], [1.33, 4.3, 5.16], [7.75, 9.24, 5.98], [0.25, 5.35, 0.64], [9.04, 7.0, 1.85], [3.72, 8.17, 2.43], [7.95, 7.01, 9.81], [6.72, 8.38, 3.33], [5.77, 7.18, 5.77], [4.94, 1.58, 10.66], [1.04, 7.08, 6.35]], "O": [[2.78, 10.6, 0.45], [4.75, 5.68, 2.84], [7.41, 1.35, 1.6], [5.23, 10.1, 1.65], [4.73, 5.46, 0.11], [10.31, 3.6, 2.78], [2.56, 5.63, 9.64], [2.6, 5.32, 1.5], [10.13, 6.33, 8.43], [1.13, 7.59, 2.06], [2.4, 6.39, 3.99], [5.67, 2.28, 4.17], [5.8, 4.47, 6.08], [3.9, 1.43, 2.38], [1.78, 9.07, 8.5], [9.92, 4.83, 6.33], [9.56, 1.05, 2.87], [6.76, 4.75, 9.42], [9.1, 3.95, 8.58], [5.23, 10.08, 6.8]], "Si": [[2.39, 2.99, 4.65], [2.25, 8.11, 3.17], [10.04, 1.21, 6.47], [9.05, 1.07, 1.27], [1.8, 4.75, 0.18], [5.05, 9.02, 2.94], [2.38, 1.63, 7.04], [1.96, 5.85, 5.64], [4.75, 2.71, 2.99], [4.45, 2.15, 9.03], [3.21, 5.27, 2.98], [4.31, 4.05, 6.7], [8.23, 9.84, 7.51], [2.61, 10.5, 9.39], [10.62, 7.04, 1.16], [10.43, 2.2, 3.67], [7.52, 6.86, 2.98], [0.07, 3.52, 5.99], [4.46, 6.95, 6.79], [8.11, 6.14, 0.65], [6.81, 5.79, 5.7], [8.05, 3.81, 9.79], [6.38, 2.23, 0.63], [6.79, 6.21, 8.68], [4.14, 0.54, 1.06], [5.35, 10.39, 8.36], [10.28, 9.82, 10.01], [4.17, 5.26, 9.3], [6.41, 8.65, 5.1], [0.78, 1.89, 10.42], [9.19, 5.29, 7.64], [5.51, 5.15, 1.51], [1.89, 8.28, 7.11], [1.3, 10.7, 4.87], [10.04, 3.96, 1.2], [7.28, 1.22, 8.56], [9.54, 7.6, 9.2], [3.95, 9.83, 5.86]], "Sr": [[7.1, 9.17, 0.41], [7.41, 1.0, 4.68], [3.14, 7.88, 0.05], [9.9, 8.19, 4.94]]}}, "density": {"method": "The volume that VASP's r²SCAN+rVV10 gave after the learned potential's quench.", "known_error": "It was 4% from the measured density (root mean square) in 45 oxide glasses and dense films.", "g_per_cm3": 3.11}, "thermal_conductivity": {"method": "Calculated by the harmonic theory of Allen and Feldman, in r²SCAN+rVV10 without spin, by our plane-wave PAW DFT code. That relaxed the cell's atoms again at its volume, to 0.003 eV/Å, and found its force constants by perturbation theory, at 500 eV and Γ. They were interpolated to 4×4×4 wavevectors, with the long-ranged forces of the Born charges. A mode's diffusivity sums its couplings to the others by the heat flux, and we gave that sum's delta function a Gaussian's standard deviation of 1.6 meV, which is four spacings of the lower half of the modes. The modes have Bose–Einstein statistics, and the structure is frozen at every temperature. Anharmonicity, the long free paths of sound waves, any electrons' heat and a film's interfaces are left out.", "known_error": "It usually reads low, and it failed its check on films. For about 55 bulk oxide glasses at room temperature, it gave a median 0.8 of the measured value, and 0.65 to 1.1 for eight in ten. About a quarter of those were measured as diffusivities, which we multiplied by our own heat capacities. For 19 oxide and nitride films the median was 0.8 too, but that range was 0.5 to 1.6, and it predicted the changes between one laboratory's films no better than assuming none. In–Zn and In–Ga–Zn oxides read 0.45 to 0.75, and no oxide of Hf or Zr could be checked. Other temperatures are nearly unchecked, and the cold values can be much lower still, as Si₃N₄'s was at 100 K.", "at_300_k_w_per_m_k": 1.08, "along_x_y_and_z_at_300_k_w_per_m_k": [1.07, 1.11, 1.06], "by_temperature_w_per_m_k": {"100 K": 0.403, "150 K": 0.646, "200 K": 0.832, "250 K": 0.973, "300 K": 1.08, "400 K": 1.22, "500 K": 1.31, "600 K": 1.37}}, "dielectric_response": {"method": "Perturbation theory in r²SCAN+rVV10 by our DFT code, on a shifted 2×2×2 mesh, with the ions' part from the harmonic modes at Γ. One soft mode can dominate that part in a cell.", "known_error": "These weren't themselves checked against measurements. In 356 oxide cells both constants were a median 2% above those of a method in VASP, whose static constant erred by about 25% against measured oxides. That one was 1.6 to 1.8 times too high for five of nine films with much La or Zr, and only 0.4 to 0.6 of the four highest measured constants, those of Nb₂O₅, SrTa₂O₆, LaLuO₃ and a bismuth borate.", "electronic_dielectric_constant": 3.56, "static_dielectric_constant": 8.32, "mean_born_charges_e": {"N": -2.33, "O": -1.98, "Si": 3.23, "Sr": 2.56}}, "run_times": ["r²SCAN+rVV10 relaxation, perturbation theory with a field and Allen–Feldman sums in our DFT code (102 atoms): 521 s on 16 vCPUs (Intel Xeon)."]}